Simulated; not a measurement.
{"formula": "Mg3MnSe4", "space_group": "P2/c", "property": "orbital make-up of the electronic states", "method": {"name": "r²SCAN, with Löwdin's projections of the states", "program": "our DFT code", "known_error": "In our tests on 61 crystals, our DFT code and VASP agreed within 0.05 eV on a centre and 1 point on a share nine times in ten, but another choice of orbitals often changes a share by 10 to 60% of itself, and typically moves a centre by 0.1 eV, or by 0.3 for an early metal's d and 0.7 for a metal's p."}, "notes": ["Our DFT code projects the states on free atoms' orbitals, made orthogonal by Löwdin's method, and our own script averages over energy, so counts and shares are approximate.", "A shell's centre is the mean energy of the middle 80% of its filled states, over all its element's atoms, and its marks are the means around their 10% and 90% points. Its count includes its share of the bonds, so a formally empty shell has one too.", "Energies are from the valence-band top, and states are counted down to −12 eV, or −17 for Se 4p. A shell may have gaps between its marks, so its centre is a mean and needn't be a level. Weight in a distant band can pull a mark far out, and the centre too.", "The shares of the highest filled and the lowest empty state are means over any states that are degenerate with them. Those within 0.3 eV can differ, since a flatter band nearby can outweigh that state.", "These states are calculated without spin–orbit coupling, which would split Se 4p.", "The remaining notes are on the crystal's structure and ground state.", "r²SCAN can choose the wrong magnetic order, or give one to a crystal that really has none."], "caution": "Some of these results are doubtful; see the notes after them.", "values": {"filled_shells": {"Mn 3d": {"electrons_per_atom": 5.3, "centre_eV": -2.9, "lower_mark_eV": -4.1, "upper_mark_eV": -1.1}, "Se 4p": {"electrons_per_atom": 5.4, "centre_eV": -2.67, "lower_mark_eV": -4.7, "upper_mark_eV": -0.9}}, "shares_within_0.3_eV_of_the_valence_band_top_percent": {"Se 4p": 75, "Mn 3d": 20, "the rest": 4}, "shares_within_0.3_eV_of_the_conduction_band_bottom_percent": {"Mn 3d": 46, "Se 4p": 3, "the rest": 51}, "shares_of_the_highest_filled_state_percent": {"Se 4p": 79, "Mn 3d": 18, "the rest": 3}, "shares_of_the_lowest_empty_state_percent": {"Mn 3d": 1, "Se 4p": 1, "the rest": 98}}, "structure": {"cell": {"a": 6.693, "b": 7.734, "c": 6.694, "beta": 109.42}, "sites": [["Mg", "2e", 0, 0.1248, 0.25], ["Mg", "2e", 0, 0.6254, 0.25], ["Mg", "2f", 0.5, 0.3747, 0.25], ["Mn", "2f", 0.5, 0.8747, 0.25], ["Se", "4g", 0.2504, 0.3746, 0.5005], ["Se", "4g", 0.2512, 0.1243, 0.9999]], "relaxed_in": "r²SCAN", "starting_structure": "a calculated one from the Alexandria database"}, "ground_state": {"method": "r²SCAN", "program": "our DFT code", "energy_above_hull_meV_per_atom": 25, "magnetic_order": "antiferromagnetic"}, "notes_on_the_results": {"notes": ["The rest of the states lies in shells that aren't named, such as most elements' outer s, or in no orbital, as between the atoms. At the conduction-band bottom it is so large that the named shells are a poor description. Most metals' empty p shells aren't projected on, so their neighbours' counts and shares take in part of that weight.", "The remaining notes are on the crystal's structure and ground state.", "Another structure of this formula, one built by analogy with a form of Cd₃MnSe₄, in space group Pmn2_1, lies 17 meV per atom below the crystal.", "Without a U, the gap in r²SCAN of a compound with moments on an open d shell can be several times too narrow."]}, "run_times": {"this_property": ["Our DFT code, r²SCAN single point with density of states (32 atoms, 36 k-points, 324-point k-mesh for the density of states, spin-polarised): 5.3 min on 16 vCPUs (Intel Xeon)."]}}